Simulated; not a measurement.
{"formula": "Au2SeCl6", "space_group": "C2/c", "property": "Mössbauer parameters", "of": {"nucleus": "197Au"}, "method": {"name": "r²SCAN+rVV10", "program": "dft", "known_error": "Those of linear gold(I) were 11 to 38% too small, and those of square-planar gold(III) up to 1.9 mm/s off, most of all where the measured one is near zero."}, "notes": ["Spin–orbit coupling is left out, which can move the gradients at and beside Au. In our tests it moved some heavy elements' by next to nothing, and Bi's in Bi₂Se₃ by over half.", "The remaining notes are on the crystal's structure and ground state.", "In our tests on compounds of Rh, Ir, Pd, Pt or Au with oxygen or a halogen, the gap in r²SCAN+rVV10 was typically 30 to 50% narrower than HSE06's, which may itself be too wide.", "With spin–orbit coupling a gap in r²SCAN+rVV10 is usually too narrow, so it needn't be nearer the real one than the gap without."], "caution": "The crystal's structure or ground state is in some doubt; see the notes after the results.", "structure": {"cell": {"a": 12.539, "b": 12.469, "c": 6.035, "beta": 98.03}, "sites": [["Au", "8f", 0.119, 0.0012, 0.3691], ["Se", "4e", 0, 0.4051, 0.25], ["Cl", "8f", 0.1051, 0.2888, 0.1176], ["Cl", "8f", 0.1199, 0.4259, 0.5998], ["Cl", "8f", 0.1274, 0.1411, 0.6243]], "relaxed_in": "r²SCAN+rVV10", "starting_structure": "a calculated one from the Alexandria database"}, "values": {"sites": {"Au": {"isomer_shift_mm_per_s": null, "quadrupole_splitting_mm_per_s": -3.19, "Vzz_1e21_V_per_m2": -29.9, "asymmetry": 0.2, "Vzz_axis": "towards a neighbouring Cl"}}}, "ground_state": {"method": "r²SCAN+rVV10", "program": "dft", "energy_above_hull_meV_per_atom": 71, "magnetic_order": "none"}, "notes_on_the_results": {"notes": ["The parameters are for atoms at rest. Velocities are for the γ ray of 77.3 keV. The splitting has the sign of eQVzz, for the ground level's tabulated quadrupole moment Q of +547 mb (Stone, IAEA, INDC(NDS)-0833, 2021).", "At Au the isomer shift comes out as −0.81 mm/s.", "By Löwdin's projections in the DFT code, Au's d orbitals hold 9.71 electrons, and dxy + dx²−y² − (dxz + dyz)/2 − dz² is +0.24, with z along the axis of Vzz. These counts move charge from anions to cations, so they compare only between sites with like neighbours, and to about 0.03 electron. A positive imbalance makes Vzz more positive, but uneven p orbitals, which aren't counted, often outweigh it.", "The isomer shift is against a source in Pt, from the density at the nucleus by a straight line that is fitted to the measured shifts of 12 sites. It misses those by nearly a fifth of their range, so the shift isn't given as a value.", "The remaining notes are on the crystal's structure and ground state.", "The crystal's relaxation moved far from the starting structure."]}, "run_times": {"this_property": ["r²SCAN+rVV10 single point with electric field gradients (18 atoms, 90 k-points): 56 s on 4 vCPUs (Intel Xeon).", "r²SCAN+rVV10 single point (18 atoms, 90 k-points): 26 s on 16 vCPUs (Intel Xeon).", "Together these used 11 vCPU-minutes."]}}